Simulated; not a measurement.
{"title": "Selective deposition: binding and first reactions of Cu(dmap)₂ [bis(1-dimethylamino-2-propoxo)copper] on amorphous SiO₂ with 4.1 OH per nm²", "notation": "A star marks what is bound to the surface. dmap is 1-dimethylamino-2-propoxo.", "series": [{"series": "Selective deposition: Cu(dmap)₂ [bis(1-dimethylamino-2-propoxo)copper] on each surface", "what_changes": "the surface"}, {"series": "Selective deposition: each precursor on amorphous SiO₂ with 4.1 OH per nm²", "what_changes": "the precursor"}], "method": {"slab": "The slab was cut from a glass that the learned potential PET-MAD-S 1.6 quenched from the melt, and that r²SCAN+rVV10 relaxed to zero stress. Its lower part is held, and the cut bonds there are capped with H or OH. That potential chose which silanols to condense, and annealed the top, and r²SCAN+rVV10 then chose among several forms. For this record DFT relaxed all but the 34 held atoms of the slab's 101 (Si₂₉H₁₂O₆₀), in a periodic cell of 12.05 by 12.04 Å at 91° (1.45 nm²) that is 32.5 Å high.", "dft": "Plane-wave PAW DFT, with a cutoff of 540 eV (around which the plane waves fade out), the Γ point alone, Gaussian smearing of 0.01 eV and a dipole correction. Each gas is one molecule in a box, at the same cutoff. Structures were converged on r²SCAN+rVV10's own forces, to 0.03 eV/Å unless a doubt says otherwise, by our optimiser, in which a learned potential only chooses the next point. Each energy is then a single point with a search for lower electronic states, magnetic ones included. The values in HSE06-D3(BJ), optB88-vdW, rev-vdW-DF2 and ωB97M-V are such single points on r²SCAN+rVV10's structures, and not those methods' own minima or saddles.", "search_for_poses": "Poses of the whole molecule were proposed by the learned potential PET-MAD-S 1.6.0 and another learned potential, from 240 starts and by brief heating. DFT relaxed 6 of the lowest. The bound state is the lowest that stayed whole, of those and of the reactions' own starts, and a lower one may exist.", "search_for_reactions": "The sorts of reaction were chosen by rule, from the molecule's groups and the face's sites. Each was searched with the potential PET-MAD (PET-MAD-S 1.6, learned from r²SCAN without spin), with D3(BJ) added, from many docked starts at a few sites of each kind and from the lowest poses, by climbing from half-made bonds and by driving them. A second search with a learned potential proposed further paths. DFT followed the likeliest paths of the likeliest sorts, going by their tops and by how firmly their products are held. A product is its own path's, and a lower one may lie at another site. No barrier was searched for between the gas, the bound state and a path's own start. A lower path, or another reaction altogether, may exist.", "states": "All of these are r²SCAN+rVV10's, unless a key names another method. An atom's number is its place in the cell, and a bonded neighbour is any atom within about 1.3 times the sum of the covalent radii, which at a saddle can be a mere contact. Energies count from the surface before the step, with any arriving gas far away. An imaginary wavenumber is from DFT's curvature along a direction that the optimiser's model gave, so its size is a lower limit. Atoms' moments are Hirshfeld's. A slab's gap and edges are those of the whole thin slab at its k-points, surface states and underside included, so they aren't the material's own. Where a molecule has no bound empty level, its LUMO is a state of its box. The dipole is the whole cell's, and is positive where its positive end is on top. Positions are those of the molecule and the atoms that hold it, with the vacuum along +z."}, "known_errors": ["This method's transition states missed our check against measurements: r²SCAN+rVV10 put 18 of 19, mostly of small molecules on silicon and metals, lower against the gas than experiments do, and was off by 0.38 eV on average (76% of their mean size, or 3.7 decades in a rate at 250 °C), and rev-vdW-DF2 by 0.30 eV (59%). A second check judged r²SCAN+rVV10's mean errors by pass marks that we fixed beforehand. Its measurements are mostly of small molecules, and its desorptions mostly of weakly bound ones, near 200 K. The 55 free-energy barriers to desorption from metals were 22% off, mostly too high, which passes, but is no better than guessing one value for all (rev-vdW-DF2 was 30% off, mostly too low, and misses). Without Au and Ag r²SCAN+rVV10's error is 32%, which would miss. The 31 on bare oxides and graphite were 18% off, which passes (rev-vdW-DF2 was 29% off, and misses). The 20 prefactors of desorption were 1.5 decades off, mostly too high, which only just passes, but is no better than guessing one value for all. The 16 free-energy barriers to a first reaction on metals were 26% off, mostly too low, which misses (rev-vdW-DF2 was 26% off, mostly too low, and misses). The 14 free-energy barriers to a layer's decomposition on metals were 51% off, mostly too high, which misses, and is no better than guessing one value for all (rev-vdW-DF2 was 50% off, and misses). The worst was four times too high, in a perfect layer that left its fragments no free site, and 3 more layers gave no value. The 10 chances that a precursor reacts at a collision were 4.2 decades off, too high in 8, which misses, and is no better than guessing one value for all (rev-vdW-DF2 was 4.0 decades off, too high in 8, and misses). About half of those references are our estimates from the dose that saturates a face, whereas the calculation is for its best site. The 12 chances that H₂ or CH₄ reacts at a collision with a metal were 1.6 decades off, too high in 12, which passes (rev-vdW-DF2 was 1.0 decades off, too high in 10, and passes). The 43 full layers' densities were 27% off, which misses. On metals the outcome was right for 42 of 43 molecules that react on heating, and 18 of 27 that leave whole, which misses. Another 5 of its slowest cases hadn't ended. No rate was checked for a precursor of Mo, Ru or Hf, on a native oxide, or for any precursor on a layer.", "In r²SCAN+rVV10, 39 bound states moved by 0.02 eV on average (1% of the binding), and by 0.2 eV at most. The tops of 34 fastest reactions moved by 0.11 eV (11% of the barrier): four were lower by 0.1 to 0.5 eV, and three were higher, the worst by 0.8 and 1.2 eV. Once a slower reaction's top fell by 0.5 eV, which made it the fastest. Both searches share their potentials and their rules for sites, so they can miss the same path.", "Outside the rates, energies are electronic ones, extrapolated to no smearing, with no zero-point, thermal or entropy terms and no spin–orbit coupling. They hold for this slab and coverage, and the slab's size wasn't varied for this case.", "The face is one ideal slab, without steps, defects or impurities other than any that its description names, and it carries one such molecule in each cell.", "These are calculated steps on ideal slabs, and no forecast of whether or where a film grows, even where the methods agree. A rule that we built on such steps called 22 of 50 published cases of selective deposition rightly (44%), where always saying “no selectivity” gets 25.", "The SiO₂ slab isn't in its lowest form. The values here count from the slab as it was prepared, unless they say otherwise."], "doubts": ["This is one patch of 1.5 nm² of one glass, whose sites differ from each other and from other patches'. It has strained small rings, and hollows about 5 Å deep."], "binding": {"value": {"quantity": "adsorption energy, which is negative where it binds. With its sign turned it's the barrier to desorption, if none lies in the way of adsorption", "eV": {"r²SCAN+rVV10": -2.03, "HSE06-D3(BJ)": -2.11, "optB88-vdW": -2.25, "rev-vdW-DF2": -1.91, "ωB97M-V": -2.01}, "agreement": "The slab's 5 methods with dispersion agree on the sign, and span 0.34 eV, or 17% of r²SCAN+rVV10's value."}, "relaxed_poses_above_the_lowest_in_r²SCAN+rVV10_eV": "0.00, 0.00, 0.00, 0.09, 0.55 (it reacted), 1.03. These are the relaxations' own energies, before any search for a lower magnetic state.", "held_by": "2 hydrogen bonds between its O and the face's H", "shortest_distances_Å": {"its O to the face's H": 1.37}, "states": {"the surface alone": {"bonded_neighbours_Å": {"H93": "O92 0.96", "H101": "O100 0.96"}, "bader_charges_e": {"H93": 0.61, "H101": 0.62}, "gap_eV": {"r²SCAN+rVV10": 6.22, "HSE06-D3(BJ)": 7.34}, "band_edges_from_the_vacuum_eV": {"r²SCAN+rVV10": {"highest_filled": -8.15, "lowest_empty": -1.93}, "HSE06-D3(BJ)": {"highest_filled": -9.09, "lowest_empty": -1.75}}, "dipole_e_Å": -0.49}, "the free molecule": {"bonded_neighbours_Å": {"Cu102": "O103 1.87, O122 1.87, N126 2.05, N107 2.05", "O103": "C104 1.39, Cu102 1.87", "O122": "C123 1.39, Cu102 1.87"}, "bader_charges_e": {"Cu102": 1.05, "O103": -1.16, "O122": -1.16}, "moments_muB": {"molecule": 1.0, "Cu102": 0.59}, "homo_lumo_gap_eV": {"r²SCAN+rVV10": 1.77, "HSE06-D3(BJ)": 3.87}}, "the bound molecule": {"bonded_neighbours_Å": {"H93": "O92 1.03", "H101": "O100 1.08", "Cu102": "O122 1.91, O103 1.92, N126 2.03, N107 2.04", "O103": "C104 1.41, Cu102 1.92", "O122": "C123 1.42, Cu102 1.91"}, "bader_charges_e": {"H93": 0.67, "H101": 0.66, "Cu102": 1.08, "O103": -1.15, "O122": -1.16, "sum over the atoms from the gas": 0.2}, "moments_muB": {"cell": 1.0, "Cu102": 0.6}, "gap_eV": {"r²SCAN+rVV10": 1.8, "HSE06-D3(BJ)": 3.92}, "dipole_e_Å": 0.39}}, "vibrations": {"method": "r²SCAN+rVV10, harmonic, with imaginary wavenumbers written as negative", "moving_atoms": "C10H26CuN2O2", "zero_point_energy_less_the_reactants_eV": 0.02, "wavenumbers_per_cm": [3156, 3147, 3139, 3136, 3118, 3112, 3111, 3111, 3097, 3092, 3090, 3090, 3050, 3045, 3018, 3016, 3007, 3000, 2996, 2988, 2985, 2972, 2926, 2914, 2297, 1641, 1502, 1497, 1495, 1494, 1491, 1490, 1488, 1485, 1478, 1476, 1474, 1470, 1467, 1466, 1458, 1453, 1434, 1428, 1413, 1394, 1393, 1388, 1387, 1375, 1349, 1336, 1332, 1299, 1296, 1274, 1272, 1215, 1211, 1199, 1197, 1155, 1145, 1131, 1121, 1111, 1108, 1103, 1090, 1087, 1081, 1040, 1039, 1022, 1021, 980, 951, 945, 930, 928, 866, 864, 851, 844, 617, 591, 539, 525, 504, 501, 495, 470, 419, 413, 384, 364, 326, 310, 299, 284, 274, 265, 259, 248, 243, 235, 227, 211, 204, 191, 182, 170, 160, 146, 106, 101, 73, 60, 50, 39, 36, 28, 24]}, "positions_Å": "O92 11.28 1.02 15.74; H93 11.75 0.68 16.59; O100 11.15 5.34 15.89; H101 11.95 4.95 16.50; Cu102 12.75 2.57 17.67; O103 12.42 0.70 17.89; C104 11.40 0.40 18.81; C105 11.73 -0.86 19.59; C106 11.22 1.59 19.74; N107 11.19 2.84 18.96; C108 9.94 2.98 18.20; C109 11.37 4.01 19.83; H110 10.45 0.23 18.27; H111 12.67 -0.73 20.13; H112 10.94 -1.11 20.30; H113 11.86 -1.70 18.90; H114 12.09 1.64 20.41; H115 10.32 1.51 20.36; H116 9.07 2.96 18.88; H117 9.84 2.18 17.47; H118 9.95 3.94 17.68; H119 12.31 3.92 20.38; H120 11.41 4.91 19.22; H121 10.55 4.08 20.55; O122 12.95 4.43 17.27; C123 14.19 4.77 16.67; C124 14.72 6.09 17.21; C125 15.18 3.64 16.94; N126 14.52 2.33 16.71; C127 15.35 1.24 17.24; C128 14.28 2.11 15.28; H129 14.05 4.87 15.58; H130 13.98 6.87 17.06; H131 15.65 6.37 16.72; H132 14.90 6.00 18.29; H133 16.08 3.73 16.32; H134 15.48 3.68 17.99; H135 14.82 0.30 17.11; H136 16.31 1.20 16.71; H137 15.53 1.40 18.30; H138 13.80 1.14 15.15; H139 13.61 2.87 14.89; H140 15.22 2.13 14.72"}, "reactions": [{"sort": "exchange of its dmap with the face's O–H", "equation": "O–H* + Cu(dmap)₂ → O–Cu(dmap)* + Hdmap", "reacting_bonds": {"where_the_path's_search_began": "at an OH bonded to one Si, with that group's own hydrogen", "bonds_to_form": ["H93–O122", "Cu102–O92"], "bonds_to_break": ["O92–H93"], "bonds_free_to_break_or_stay": ["Cu102–O122", "Cu102–N126"]}, "outcome": "No saddle was found. The path rose to a shallow minimum 0.25 eV above its start. So as far as it was followed, the step needs only the rise to the products apart. The rest of the way to the gas wasn't calculated.", "values": [{"quantity": "reaction energy with all the products on the surface, from the reactants apart", "eV": {"r²SCAN+rVV10": -1.78, "HSE06-D3(BJ)": -1.89, "optB88-vdW": -1.97, "rev-vdW-DF2": -1.6, "ωB97M-V": -1.91}, "agreement": "The slab's 5 methods with dispersion agree on the sign, and span 0.37 eV, or 21% of r²SCAN+rVV10's value."}, {"quantity": "reaction energy with the by-product in the gas, from the reactants apart", "eV": {"r²SCAN+rVV10": -0.61, "HSE06-D3(BJ)": -0.87, "optB88-vdW": -0.88, "rev-vdW-DF2": -0.71, "ωB97M-V": -0.67}, "agreement": "The slab's 5 methods with dispersion agree on the sign, and span 0.27 eV, or 44% of r²SCAN+rVV10's value."}, {"quantity": "desorption energy of the by-product, which includes the surface's relaxation afterwards, with no barrier searched for", "eV": {"r²SCAN+rVV10": 1.17, "HSE06-D3(BJ)": 1.02, "optB88-vdW": 1.08, "rev-vdW-DF2": 0.89, "ωB97M-V": 1.24}, "agreement": "The slab's 5 methods with dispersion agree on the sign, and span 0.35 eV, or 30% of r²SCAN+rVV10's value."}], "states": [{"state": "the path's start", "is": "a minimum", "energy_eV": -2.03, "lengths_Å": {"H93–O122": 1.45, "Cu102–O92": 2.89, "O92–H93": 1.03, "Cu102–O122": 1.92, "Cu102–N126": 2.04}, "bonded_neighbours_Å": {"O92": "H93 1.03, Si71 1.58", "H93": "O92 1.03", "Cu102": "O103 1.91, O122 1.92, N107 2.03, N126 2.04", "O122": "C123 1.41, Cu102 1.92", "N126": "C127 1.47, C128 1.47, C125 1.48, Cu102 2.04"}, "bader_charges_e": {"O92": -1.56, "H93": 0.67, "Cu102": 1.08, "O122": -1.15, "N126": -1.05, "sum over the atoms from the gas": 0.19}, "moments_muB": {"cell": 1.0, "Cu102": 0.6}, "gap_eV": {"r²SCAN+rVV10": 1.8, "HSE06-D3(BJ)": 3.93}, "dipole_e_Å": 0.39}, {"state": "the path's end", "is": "a minimum", "energy_eV": -1.78, "lengths_Å": {"H93–O122": 0.98, "Cu102–O92": 1.96, "O92–H93": 1.69, "Cu102–O122": 2.77, "Cu102–N126": 2.07}, "bonded_neighbours_Å": {"O92": "Si71 1.58, Cu102 1.96", "H93": "O122 0.98", "Cu102": "O103 1.92, O92 1.96, N107 2.02, N126 2.07", "O122": "H93 0.98, C123 1.42", "N126": "C128 1.47, C127 1.48, C125 1.49, Cu102 2.07"}, "bader_charges_e": {"O92": -1.55, "H93": 0.63, "Cu102": 1.12, "O122": -1.18, "N126": -1.04}, "moments_muB": {"cell": 1.0, "Cu102": 0.64}, "gap_eV": {"r²SCAN+rVV10": 1.79, "HSE06-D3(BJ)": 3.89}, "dipole_e_Å": 0.33}, {"state": "the surface after the step", "is": "a minimum", "lengths_Å": {"Cu102–O92": 1.79}, "bonded_neighbours_Å": {"O92": "Si71 1.59, Cu102 1.79", "Cu102": "O92 1.79, O103 1.86, N107 1.97"}, "bader_charges_e": {"O92": -1.47, "Cu102": 1.08}, "moments_muB": {"cell": 1.0, "Cu102": 0.6, "O103": 0.14}, "gap_eV": {"r²SCAN+rVV10": 1.69, "HSE06-D3(BJ)": 3.66}, "band_edges_from_the_vacuum_eV": {"r²SCAN+rVV10": {"highest_filled": -6.33, "lowest_empty": -4.65}, "HSE06-D3(BJ)": {"highest_filled": -7.39, "lowest_empty": -3.73}}, "dipole_e_Å": -0.16}, {"state": "the leaving gas", "is": "a molecule of C₅H₁₃NO", "lengths_Å": {"H93–O122": 0.97}, "bonded_neighbours_Å": {"H93": "O122 0.97", "O122": "H93 0.97, C123 1.42", "N126": "C127 1.45, C128 1.45, C125 1.46"}, "bader_charges_e": {"H93": 0.57, "O122": -1.14, "N126": -1.05}, "homo_lumo_gap_eV": {"r²SCAN+rVV10": 5.39, "HSE06-D3(BJ)": 5.8}}], "positions_Å": {"the surface after the step": "Si71 10.40 0.76 14.53; O92 11.41 0.93 15.75; Cu102 12.80 1.99 16.14; O103 12.71 3.77 16.66; C104 13.96 4.37 16.92; C105 13.82 5.47 17.97; C106 14.88 3.26 17.39; N107 14.74 2.11 16.46; C108 15.44 2.40 15.19; C109 15.29 0.88 17.06; H110 14.37 4.82 16.00; H111 13.42 5.05 18.89; H112 14.78 5.93 18.17; H113 13.14 6.24 17.61; H114 14.55 2.93 18.38; H115 15.93 3.56 17.45; H116 16.48 2.65 15.40; H117 14.96 3.23 14.67; H118 15.41 1.52 14.56; H119 14.79 0.69 18.01; H120 15.14 0.04 16.39; H121 16.37 1.00 17.23"}}], "rates": {"about": "Rates are by transition-state theory, from each named method's energies on r²SCAN+rVV10's structures, with a value for each temperature. The spread is the range of the methods' logarithms. rev-vdW-DF2 and optB88-vdW are close kin, so their agreement shows little. Gases are ideal, with their translation, rigid rotation, symmetry number and spin. Calculated vibrations are r²SCAN+rVV10's harmonic ones, of the whole molecule and of the surface's light atoms that it engages. A small imaginary one counts as real, and any under 50 cm⁻¹ is raised to that. Every site is taken to cover 0.2 nm², to match the calculated one, to ignore its neighbours and to trap each molecule that strikes it while it's empty. Desorption follows from that by detailed balance. “At once” marks a constant over kT/h, about 10¹³ s⁻¹, where this theory fails and no spread is given. A reaction's rate is how fast an unreacted site is converted for good, if that were its only reaction. A product can fall back until its by-product leaves, or until a further step uses it up, which is assumed to take a second. Only the time that a site spends unreacted is counted, so a rate can exceed that step's. The rate includes the wait for a molecule, so it can't exceed the collisions, and methods that all reach that limit may still differ on the barrier. Tunnelling, other conformers and a weakly bound molecule's free gliding are left out, so the spread isn't the whole error. These are single steps on an ideal face, and not rates of growth.", "celsius": [150, 250, 350, 450], "gas_pressure_Pa": 10, "log10_collisions_with_a_site_per_second": [4.2, 4.1, 4.1, 4.1], "the_whole_molecule": {"vibrations": "calculated", "entropy_of_adsorption_J_per_mol_K_at_250_C_and_1_bar": -232, "desorption": {"log10_prefactor_per_second_at_250_C": 20.0, "arrhenius_activation_energy_eV_at_250_C": {"r²SCAN+rVV10": 2.01, "rev-vdW-DF2": 1.88, "optB88-vdW": 2.22, "HSE06-D3(BJ)": 2.09, "ωB97M-V": 1.98}, "log10_rate_constant_per_second": {"r²SCAN+rVV10": [-3.9, 0.7, 3.8, 6.0], "rev-vdW-DF2": [-2.4, 1.9, 4.8, 6.9], "optB88-vdW": [-6.4, -1.4, 2.0, 4.5], "HSE06-D3(BJ)": [-4.8, -0.1, 3.2, 5.5], "ωB97M-V": [-3.6, 1.0, 4.0, 6.2], "spread": [4.0, 3.3, 2.8, 2.4]}}, "log10_share_of_sites_taken_if_it_did_not_react": {"r²SCAN+rVV10": [0.0, 0.0, -0.2, -1.9], "rev-vdW-DF2": [0.0, 0.0, -0.8, -2.8], "optB88-vdW": [0.0, 0.0, 0.0, -0.6], "HSE06-D3(BJ)": [0.0, 0.0, 0.0, -1.4], "ωB97M-V": [0.0, 0.0, -0.3, -2.1], "spread": [0.0, 0.0, 0.8, 2.2]}}, "reactions": [{"equation": "O–H* + Cu(dmap)₂ → O–Cu(dmap)* + Hdmap", "note": "Its energy rises all the way to its products, with no transition state.", "vibrations": "calculated", "desorption_of_its_by_product": {"log10_prefactor_per_second_at_250_C": 19.1, "arrhenius_activation_energy_eV_at_250_C": {"r²SCAN+rVV10": 1.05, "rev-vdW-DF2": 0.77, "optB88-vdW": 0.96, "HSE06-D3(BJ)": 0.9, "ωB97M-V": 1.12}, "log10_rate_constant_per_second": {"r²SCAN+rVV10": [6.6, 9.0, 10.6, 11.7], "rev-vdW-DF2": [10.0, 11.8, 12.9, "at once"], "optB88-vdW": [7.6, 9.8, 11.3, 12.4], "HSE06-D3(BJ)": [8.4, 10.5, 11.8, 12.8], "ωB97M-V": [5.7, 8.3, 10.0, 11.3], "spread": [4.3, 3.5, 2.9, null]}}, "log10_chance_that_a_colliding_molecule_reacts_before_it_leaves": {"r²SCAN+rVV10": [0.0, 0.0, 0.0, 0.0], "rev-vdW-DF2": [0.0, 0.0, 0.0, 0.0], "optB88-vdW": [0.0, 0.0, 0.0, 0.0], "HSE06-D3(BJ)": [0.0, 0.0, 0.0, 0.0], "ωB97M-V": [0.0, 0.0, 0.0, 0.0], "spread": [0.0, 0.0, 0.0, 0.0]}, "log10_rate_per_site_per_second": {"r²SCAN+rVV10": [2.5, 4.1, 4.1, 4.1], "rev-vdW-DF2": [4.2, 4.1, 4.1, 4.1], "optB88-vdW": [3.2, 4.1, 4.1, 4.1], "HSE06-D3(BJ)": [4.1, 4.1, 4.1, 4.1], "ωB97M-V": [3.4, 4.1, 4.1, 4.1], "spread": [1.7, 0.0, 0.0, 0.0]}}]}, "run_times": ["placing of the adsorbate's starts, by geometry alone: 7 s on 4 vCPUs (AMD EPYC).", "relaxations with a learned potential, and not DFT, 2 runs (140 atoms): 3 to 80 s each on one shared H100.", "anneals by molecular dynamics, and relaxations with a learned potential, and not DFT, 2 runs (120 to 140 atoms): 33 to 50 s each on one shared H100.", "search for poses with the learned potential PET-MAD-S 1.6.0 and D3 (140 atoms): 1,889 s on 16 vCPUs (AMD EPYC).", "r²SCAN+rVV10 relaxation, with the learned potential PET-MAD choosing the steps, 10 runs (101 to 140 atoms): 36 to 973 s each on 16 vCPUs (AMD EPYC, Intel Xeon).", "r²SCAN+rVV10 single point, with a search for lower electronic states, 7 runs (101 to 140 atoms): 47 to 232 s each on 16 vCPUs (AMD EPYC, Intel Xeon).", "r²SCAN+rVV10 relaxation of a molecule in the DFT code, with the learned potential PET-MAD choosing the steps (39 atoms): 122 s on 16 vCPUs (AMD EPYC).", "r²SCAN+rVV10 single point of a molecule in the DFT code, with a search for lower electronic states (39 atoms): 110 s on 16 vCPUs (Intel Xeon).", "search for the step's paths with the learned potential PET-MAD and D3(BJ) (140 atoms): 3,388 s on 16 vCPUs (Intel Xeon).", "first guesses at the step's saddles with the learned potential PET-MAD and D3(BJ) (140 atoms): 634 s on 16 vCPUs (AMD EPYC).", "searches for saddles and their ends with a learned potential, and not DFT, 3 runs (140 atoms): 39 to 230 s each on one shared H100.", "turning groups about their bonds, with no energies: 3 s on 4 vCPUs (Intel Xeon).", "checks of the proposed structures with the learned potential PET-MAD and D3(BJ) (140 atoms): 274 s on 8 vCPUs (Intel Xeon).", "r²SCAN+rVV10 search for saddles and their ends in the DFT code, with the learned potential PET-MAD choosing the steps (140 atoms): 10,260 s on 32 vCPUs (Intel Xeon).", "r²SCAN+rVV10 relaxation of a molecule in the DFT code, with the learned potential PET-MAD choosing the steps (20 atoms): 53 s on 8 vCPUs (Intel Xeon).", "r²SCAN+rVV10 single point of a molecule in the DFT code, with a search for lower electronic states (20 atoms): 68 s on 8 vCPUs (Intel Xeon).", "rev-vdW-DF2 single point of a molecule in the DFT code, with a search for lower electronic states (39 atoms): 110 s on 16 vCPUs (Intel Xeon).", "optB88-vdW single point of a molecule in the DFT code, with a search for lower electronic states (39 atoms): 111 s on 16 vCPUs (Intel Xeon).", "HSE06-D3(BJ) single point of a molecule in the DFT code, with a search for lower electronic states, 2 runs (20 to 39 atoms): 87 to 179 s each on 16 vCPUs (Intel Xeon).", "ωB97M-V single point of a molecule in the DFT code, with a search for lower electronic states, 2 runs (20 to 39 atoms): 93 to 349 s each on 16 vCPUs (Intel Xeon).", "rev-vdW-DF2 single point of a molecule in the DFT code, with a search for lower electronic states (20 atoms): 37 s on 8 vCPUs (Intel Xeon).", "optB88-vdW single point of a molecule in the DFT code, with a search for lower electronic states (20 atoms): 35 s on 8 vCPUs (Intel Xeon).", "rev-vdW-DF2 single point, with a search for lower electronic states, 2 runs (101 to 140 atoms): 30 to 80 s each on 16 vCPUs (AMD EPYC).", "optB88-vdW single point, with a search for lower electronic states, 2 runs (101 to 140 atoms): 29 to 156 s each on 16 vCPUs (AMD EPYC, Intel Xeon).", "HSE06-D3(BJ) single point, with a search for lower electronic states (101 atoms): 13 s on one H200.", "ωB97M-V single point, with a search for lower electronic states (101 atoms): 31 s on one H200.", "rev-vdW-DF2 single points on 3 structures in the DFT code, with a search for lower electronic states (140 atoms): 694 s on 16 vCPUs (Intel Xeon).", "optB88-vdW single points on 3 structures in the DFT code, with a search for lower electronic states (140 atoms): 645 s on 16 vCPUs (Intel Xeon).", "HSE06-D3(BJ) single points on 3 structures in the DFT code, with a search for lower electronic states (140 atoms): 945 s on 16 vCPUs (AMD EPYC).", "ωB97M-V single points on 3 structures in the DFT code, with a search for lower electronic states (140 atoms): 3,863 s on 16 vCPUs (AMD EPYC).", "r²SCAN+rVV10 force constants by finite differences in the DFT code, 11 runs (39 to 140 atoms): 98 to 5,659 s each on 16 vCPUs (AMD EPYC, Intel Xeon).", "HSE06-D3(BJ) single point, with a search for lower electronic states (140 atoms): 795 s on 16 vCPUs (Intel Xeon).", "ωB97M-V single point, with a search for lower electronic states (140 atoms): 1,845 s on 16 vCPUs (Intel Xeon).", "r²SCAN+rVV10 force constants by finite differences in the DFT code (20 atoms): 752 s on 8 vCPUs (AMD EPYC)."]}